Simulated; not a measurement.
{"formula": "C19H24N4O2", "space_group": "P1", "property": "orbital make-up of the electronic states", "method": {"name": "r²SCAN+rVV10, with Löwdin's projections of the states", "program": "our DFT code", "known_error": "In our tests on 61 crystals, our DFT code and VASP agreed within 0.05 eV on a centre and 1 point on a share nine times in ten, but another choice of orbitals often changes a share by 10 to 60% of itself, and typically moves a centre by 0.1 eV, or by 0.3 for an early metal's d and 0.7 for a metal's p."}, "notes": ["Our DFT code projects the states on free atoms' orbitals, made orthogonal by Löwdin's method, and our own script averages over energy, so counts and shares are approximate.", "A shell's centre is the mean energy of the middle 80% of its filled states, over all its element's atoms, and its marks are the means around their 10% and 90% points. Its count includes its share of the bonds, so a formally empty shell has one too.", "What a shell has below the lowest energy that is counted, as in the 2s bands of N, O and F, is left out, so its count can be short.", "Energies are from the valence-band top, and states are counted down to −12 eV. A shell may have gaps between its marks, so its centre is a mean and needn't be a level. Weight in a distant band can pull a mark far out, and the centre too.", "The shares of the highest filled and the lowest empty state are means over any states that are degenerate with them. Those within 0.3 eV can differ, since a flatter band nearby can outweigh that state.", "The rest of the states lies in shells that aren't named, such as most elements' outer s, or in no orbital, as between the atoms.", "The remaining notes are on the crystal's structure and ground state.", "In a crystal of molecules, the gap in r²SCAN+rVV10 was typically 35 to 45% narrower than by G₀W₀ in our tests."], "caution": "The crystal's structure or ground state is in some doubt; see the notes after the results.", "values": {"filled_shells": {"C 2p": {"electrons_per_atom": 2.8, "centre_eV": -4.75, "lower_mark_eV": -8.9, "upper_mark_eV": -1.1}, "H 1s": {"electrons_per_atom": 0.7, "centre_eV": -5.65, "lower_mark_eV": -9.8, "upper_mark_eV": -2.7}, "O 2p": {"electrons_per_atom": 4.8, "centre_eV": -3.05, "lower_mark_eV": -7.1, "upper_mark_eV": -1.1}, "N 2p": {"electrons_per_atom": 3.7, "centre_eV": -5.02, "lower_mark_eV": -9.7, "upper_mark_eV": -0.4}}, "shares_within_0.3_eV_of_the_valence_band_top_percent": {"N 2p": 64, "C 2p": 27, "H 1s": 6, "O 2p": 1, "the rest": 2}, "shares_within_0.3_eV_of_the_conduction_band_bottom_percent": {"C 2p": 89, "H 1s": 2, "the rest": 8}, "shares_of_the_highest_filled_state_percent": {"N 2p": 62, "C 2p": 29, "H 1s": 6, "the rest": 2}, "shares_of_the_lowest_empty_state_percent": {"C 2p": 89, "H 1s": 2, "the rest": 9}}, "structure": {"cell": {"a": 4.592, "b": 9.151, "c": 10.539, "alpha": 76.66, "beta": 84.83, "gamma": 77.16}, "sites": [["C", "1a", 0, 0, 0], ["C", "1a", 0.0308, 0.3341, 0.5514], ["C", "1a", 0.0736, 0.2119, 0.4735], ["C", "1a", 0.1433, 0.8367, 0.8465], ["C", "1a", 0.1465, 0.9803, 0.3319], ["C", "1a", 0.1813, 0.0971, 0.9319], ["C", "1a", 0.2545, 0.2175, 0.3593], ["C", "1a", 0.2892, 0.1031, 0.2889], ["C", "1a", 0.3267, 0.9335, 0.7782], ["C", "1a", 0.3459, 0.0637, 0.8208], ["C", "1a", 0.695, 0.3855, 0.063], ["C", "1a", 0.734, 0.4759, 0.8245], ["C", "1a", 0.7067, 0.5872, 0.5896], ["C", "1a", 0.7684, 0.6252, 0.2654], ["C", "1a", 0.7871, 0.7636, 0.0353], ["C", "1a", 0.8068, 0.4803, 0.4933], ["C", "1a", 0.9276, 0.0896, 0.5143], ["C", "1a", 0.964, 0.9745, 0.4449], ["C", "1a", 0.9791, 0.8691, 0.958], ["H", "1a", 0.1468, 0.677, 0.1662], ["H", "1a", 0.1485, 0.5693, 0.367], ["H", "1a", 0.1263, 0.735, 0.8136], ["H", "1a", 0.1797, 0.8893, 0.2787], ["H", "1a", 0.2444, 0.3645, 0.5611], ["H", "1a", 0.1949, 0.1992, 0.9645], ["H", "1a", 0.3534, 0.4347, 0.925], ["H", "1a", 0.3744, 0.3101, 0.3268], ["H", "1a", 0.36, 0.5133, 0.7218], ["H", "1a", 0.4322, 0.108, 0.201], ["H", "1a", 0.4538, 0.907, 0.6915], ["H", "1a", 0.5393, 0.4408, 0.1305], ["H", "1a", 0.4893, 0.1396, 0.7691], ["H", "1a", 0.5418, 0.6862, 0.5417], ["H", "1a", 0.565, 0.829, 0.0562], ["H", "1a", 0.6098, 0.4469, 0.4671], ["H", "1a", 0.7409, 0.2613, 0.1009], ["H", "1a", 0.7577, 0.6823, 0.9784], ["H", "1a", 0.9034, 0.4247, 0.0593], ["H", "1a", 0.787, 0.0836, 0.603], ["H", "1a", 0.8989, 0.6297, 0.6092], ["H", "1a", 0.8477, 0.8807, 0.478], ["H", "1a", 0.8738, 0.0244, 0.0875], ["H", "1a", 0.9507, 0.2893, 0.6504], ["O", "1a", 0.4963, 0.6259, 0.2648], ["O", "1a", 1.0019, 0.4836, 0.8246], ["N", "1a", 0.5744, 0.4283, 0.9345], ["N", "1a", 0.581, 0.516, 0.7125], ["N", "1a", 0.9247, 0.6843, 0.1583], ["N", "1a", 0.9287, 0.5638, 0.3744]], "relaxed_in": "r²SCAN+rVV10", "starting_structure": "a measured one from the Crystallography Open Database"}, "ground_state": {"method": "r²SCAN+rVV10", "program": "our DFT code", "energy_above_hull_meV_per_atom": 125, "magnetic_order": "none"}, "notes_on_the_results": {"notes": ["The remaining notes are on the crystal's structure and ground state.", "The crystal's relaxation moved far from the starting structure.", "Its volume ends 8% smaller than in the measured structure from which it began. The calculation leaves out thermal and zero-point expansion."]}, "run_times": {"this_property": ["Our DFT code, r²SCAN+rVV10 single point with density of states (49 atoms, 54 k-points, 546-point k-mesh for the density of states): 3.3 min on 16 vCPUs (AMD EPYC)."]}}